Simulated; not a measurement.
{"formula": "Bi2WO6", "space_group": "Aea2", "property": "thermal expansion", "method": {"name": "harmonic phonons by finite displacements in r²SCAN", "program": "Our DFT code for the forces and phonopy 4.13 for the interpolation, with our own scripts for the force constants and sums", "known_error": "In our tests of r²SCAN, 11 of 136 crystals with a measured structure had an imaginary mode, and in 7 crystals whose lowest mode was at 20i to 73i cm⁻¹, VASP's lay within 9 cm⁻¹ of it."}, "notes": ["Wavevectors q are in the reciprocal axes of the conventional cell. After ≡ comes the shortest equivalent one.", "The vibrations are calculated without spin–orbit coupling, which can shift them with such heavy atoms."], "caution": "Some of these results are doubtful; see the notes after them.", "structure": {"cell": {"a": 5.497, "b": 16.555, "c": 5.518}, "sites": [["Bi", "8b", 0.0246, 0.1733, 0], ["W", "4a", 0, 0, 0.4634], ["O", "8b", 0.0776, 0.1071, 0.3889], ["O", "8b", 0.2342, 0.2495, 0.7132], ["O", "8b", 0.2433, 0.4794, 0.1707]], "relaxed_in": "r²SCAN", "starting_structure": "a calculated one from the Materials Project"}, "values": {"mean_linear_expansion_at_300_K_1e-6_per_K": null}, "ground_state": {"method": "r²SCAN", "program": "our DFT code", "energy_above_hull_meV_per_atom": 0, "magnetic_order": "none"}, "notes_on_the_results": {"notes": ["No expansion was calculated, since the quasi-harmonic approximation needs every phonon to be real.", "There are imaginary modes at 2 of the 6 wavevectors that were calculated. The lowest calculated mode is 36i cm⁻¹ at the zone-boundary point q = (0, 0, 1) ≡ (0, 1, 0). It has 90% of its kinetic energy on O. O moves furthest. So the crystal would distort at 0 K, unless zero-point motion prevents it. Heat can make such a structure stable, which harmonic phonons can't show.", "The remaining notes are on the crystal's structure and ground state.", "Without spin–orbit coupling, a wide gap in r²SCAN of an oxide of Bi is typically within about 10% of the measured edge of absorption."]}, "run_times": {"this_property": ["Our DFT code, r²SCAN single point (18 atoms, 96 k-points): 29 s on 4 vCPUs (AMD EPYC).", "Our DFT code, r²SCAN single point, 124 runs: from 12 s (18 atoms, 96 k-points) to 41 s (36 atoms, 48 k-points) on 16 vCPUs (AMD EPYC), summing to 59 min.", "Our DFT code, r²SCAN DFPT permittivity and Born charges with their ground state (18 atoms, 75 k-points, further k-points of its own for the field's response): 19 s on 16 vCPUs (AMD EPYC).", "phonopy, phonon spectrum and thermal properties from given force constants (18 atoms): 5 s on 4 vCPUs (AMD EPYC).", "phonopy, phonon density of states from given force constants (18 atoms): 3 s on 4 vCPUs (AMD EPYC).", "Together these used 16 vCPU-hours."]}}